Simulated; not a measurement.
{"formula": "PbLuCuS3", "space_group": "Cmcm", "property": "orbital make-up of the electronic states", "method": {"name": "r²SCAN, with Löwdin's projections of the states", "program": "our DFT code", "known_error": "In our tests on 61 crystals, our DFT code and VASP agreed within 0.05 eV on a centre and 1 point on a share nine times in ten, but another choice of orbitals often changes a share by 10 to 60% of itself, and typically moves a centre by 0.1 eV, or by 0.3 for an early metal's d and 0.7 for a metal's p."}, "notes": ["Our DFT code projects the states on free atoms' orbitals, made orthogonal by Löwdin's method, and our own script averages over energy, so counts and shares are approximate.", "A shell's centre is the mean energy of the middle 80% of its filled states, over all its element's atoms, and its marks are the means around their 10% and 90% points. Its count includes its share of the bonds, so a formally empty shell has one too.", "Energies are from the valence-band top, and states are counted down to −12 eV, or −17 for Pb 6s, Pb 6p, Lu 5d and S 3p. A shell may have gaps between its marks, so its centre is a mean and needn't be a level. Weight in a distant band can pull a mark far out, and the centre too.", "The shares of the highest filled and the lowest empty state are means over any states that are degenerate with them. Those within 0.3 eV can differ, since a flatter band nearby can outweigh that state.", "The rest of the states lies in shells that aren't named, such as most elements' outer s, or in no orbital, as between the atoms. Most metals' empty p shells aren't projected on, so their neighbours' counts and shares take in part of that weight.", "The d shell of Lu is wide enough to take in part of the neighbours' states, so its weight in the filled states can be too high.", "r²SCAN puts Lu's filled 4f levels too high, so their centre is too shallow.", "These states are calculated without spin–orbit coupling, which would split Lu 4f and Pb 6p.", "The remaining notes are on the crystal's structure and ground state.", "r²SCAN puts Cu's and Ag's filled d levels too high, so such a compound's gap is typically 0.6 to 1.1 eV too narrow, and can close.", "With spin–orbit coupling a gap in r²SCAN is usually too narrow, so it needn't be nearer the real one than the gap without."], "values": {"filled_shells": {"Pb 6s": {"electrons_per_atom": 2.0, "centre_eV": -7.5, "lower_mark_eV": -9.2, "upper_mark_eV": -2.5}, "Pb 6p": {"electrons_per_atom": 1.4, "centre_eV": null, "lower_mark_eV": null, "upper_mark_eV": -1.4}, "Lu 5d": {"electrons_per_atom": 2.0, "centre_eV": null, "lower_mark_eV": null, "upper_mark_eV": -1.1}, "Lu 4f": {"electrons_per_atom": 14.0, "centre_eV": -4.48, "lower_mark_eV": -4.6, "upper_mark_eV": -4.4}, "Cu 3d": {"electrons_per_atom": 9.7, "centre_eV": -1.92, "lower_mark_eV": -3.6, "upper_mark_eV": -0.6}, "S 3p": {"electrons_per_atom": 4.8, "centre_eV": -3.0, "lower_mark_eV": -5.0, "upper_mark_eV": -0.7}}, "shares_within_0.3_eV_of_the_valence_band_top_percent": {"S 3p": 53, "Cu 3d": 39, "Lu 5d": 2, "Pb 6s": 2, "Pb 6p": 2, "the rest": 2}, "shares_within_0.3_eV_of_the_conduction_band_bottom_percent": {"Pb 6p": 48, "Lu 5d": 27, "S 3p": 10, "Cu 3d": 3, "the rest": 13}, "shares_of_the_highest_filled_state_percent": {"S 3p": 58, "Cu 3d": 40, "the rest": 1}, "shares_of_the_lowest_empty_state_percent": {"Pb 6p": 47, "Lu 5d": 30, "S 3p": 6, "Cu 3d": 2, "the rest": 15}}, "structure": {"cell": {"a": 3.87, "b": 12.977, "c": 10.029}, "sites": [["Pb", "4c", 0, 0.2484, 0.25], ["Lu", "4a", 0, 0, 0], ["Cu", "4c", 0, 0.5312, 0.25], ["S", "4c", 0, 0.9256, 0.25], ["S", "8f", 0, 0.3647, 0.5638]], "relaxed_in": "r²SCAN", "starting_structure": "a calculated one from the Open Quantum Materials Database"}, "ground_state": {"method": "r²SCAN", "program": "our DFT code", "energy_above_hull_meV_per_atom": 0, "magnetic_order": "none"}, "notes_on_the_results": {"notes": ["Part of Pb 6p lies far down, among the s bands, which pull its lower mark down to −12.9 eV, and can pull its centre too, which comes out at −4.80 eV, so neither is given as a value.", "Part of Lu 5d lies far down, among the s bands, which pull its lower mark down to −12.8 eV, and can pull its centre too, which comes out at −4.51 eV, so neither is given as a value."]}, "run_times": {"this_property": ["Our DFT code, r²SCAN single point with density of states (12 atoms, 147 k-points, 1,350-point k-mesh for the density of states): 43 s on 16 vCPUs (Intel Xeon)."]}}